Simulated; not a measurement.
{"formula": "K2MnZr2Se6", "space_group": "C2/m", "property": "refractive index and optical absorption", "method": {"name": "r²SCAN+rVV10 by independent particles, moved to HSE06's gap, without excitons, local fields, phonons or spin–orbit coupling", "program": "dft", "known_error": "We have no test on magnets, and in our tests on 54 other crystals with direct gaps over 1.2 eV, it missed the refractive index measured below the gap by 3% on average."}, "notes": ["In a magnet one shift for all transitions is crude, and those within an ion's own shell, which colour many such crystals, are missing.", "The onsets share the error of HSE06's gap. In our tests on eight chalcogenides of divalent manganese, HSE06 missed the measured gap by 0.3 eV on average, and was about 1 eV too narrow in the one oxide.", "The remaining notes are on the crystal's structure and ground state.", "Without a U, the gap in r²SCAN+rVV10 of a compound with moments on an open d shell can be several times too narrow.", "r²SCAN+rVV10 can choose the wrong magnetic order, or give one to a crystal that really has none."], "values": {"refractive_index_at_long_wavelengths": 2.61, "electronic_permittivity": 6.83, "refractive_index_at_589_nm": 3.33, "refractive_index_at_589_nm_by_polarisation": {"perpendicular to the ab plane": 2.55, "at 22° from a": 3.51, "at 22° from b": 3.8}, "birefringence_at_long_wavelengths": 0.398, "birefringence_at_589_nm": 1.247, "abbe_number": null, "onset_of_direct_absorption_at_1_per_μm_eV": 1.95, "onset_above_band_gap_eV": 0.17, "onset_of_direct_absorption_at_10_per_μm_eV": 2.2, "direct_absorption_at_589_nm_per_μm": 4.7, "efficiency_of_an_ideal_solar_cell_0.5_μm_thick_by_direct_absorption_percent": 22.1}, "structure": {"cell": {"a": 6.728, "b": 11.651, "c": 8.016, "beta": 106.03}, "sites": [["K", "4g", 0, 0.165, 0], ["Mn", "2c", 0, 0, 0.5], ["Zr", "4h", 0, 0.3329, 0.5], ["Se", "4i", 0.2745, 0, 0.3027], ["Se", "8j", 0.234, 0.1675, 0.697]], "relaxed_in": "r²SCAN+rVV10", "starting_structure": "a calculated one from the Alexandria database"}, "ground_state": {"method": "r²SCAN+rVV10", "program": "dft", "energy_above_hull_meV_per_atom": 0, "magnetic_order": "antiferromagnetic"}, "notes_on_the_results": {"notes": ["Every transition is moved up by 0.67 eV, which makes the least direct gap 1.82 eV, as in HSE06. The band gap in HSE06 is 1.78 eV, and without phonons nothing is absorbed between the two.", "The transition across r²SCAN+rVV10's least direct gap is forbidden or nearly so: its Kane energy 2|p|²/m is under 0.01 eV. The first transition at that point whose mean Kane energy is 1 eV or more lies 0.79 eV higher.", "Some polarisation reaches 1 per μm at 1.91 eV, and at 2.25 eV all of them do, a spread of 0.33 eV. The first polarisation lies at 41° from b and the last perpendicular to the ab plane, 87° apart.", "Up to 9 eV, the mean ε₂, smoothed by 0.1 eV, has peaks of 4.9 at 2.3 eV, 8.9 at 3.3 eV and 7.7 at 5.9 eV.", "Light of 589 nm lies above the direct gap, so the index there is the real part of a complex one, which we haven't tested and which can change fast with the wavelength. The mean index doesn't rise from 656 nm to 486, where it is 3.07 and 2.69, so it has no Abbe number.", "Sunlight (AM1.5G) offers 20.1 mA/cm² above the band gap of 1.78 eV, of which a film 500 nm thick on a mirror, with no reflection at its front, absorbs 16.2. With only the radiative loss of a perfect absorber with that gap, a film's efficiency would be 22.1%."]}, "run_times": {"this_property": ["HSE06 single point with band energies (22 atoms, 18 k-points, bands at 7 k-points, spin-polarised): 84 s on 32 vCPUs (Intel Xeon).", "r²SCAN+rVV10 single point with independent-particle optics (22 atoms, 90 k-points, 291 bands, k·p interpolation between the k-points, spin-polarised): 5.8 min on 16 vCPUs (Intel Xeon).", "r²SCAN+rVV10 single point with independent-particle optics (22 atoms, 90 k-points, 1 k-point for the optics, 64 empty bands, spin-polarised): 2.5 min on 16 vCPUs (Intel Xeon).", "Together these used 2.9 vCPU-hours."]}}